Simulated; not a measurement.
{"formula": "Sc2O3", "space_group": "C2/m", "property": "point defect", "of": {"defect": "S on O's site", "site": ["O", "2a", 0, 0, 0]}, "method": {"name": "DD-RSH-CAM supercell at one k-point, with the atoms held where r²SCAN left them after a search in PBEsol, and corrected for its size", "program": "VASP 6.6.1, with our DFT code for the band gap and the permittivities, and pydefect 0.10.1 for the correction"}, "notes": ["No charge more positive than +4 was calculated, though it may reach one, so a level may be missing. An electron that might trap itself beside it wasn't sought. Only the nearest neighbours are listed, so longer bonds may be left out.", "In our tests on nine oxides of Zn, Cd or main-group metals, DD-RSH-CAM's gap was always wider than the measured one, by 0.7 eV on average. So this gap may be too wide, and levels may lie nearer one edge or both than is given.", "The remaining notes are on the crystal's structure and ground state.", "The gap in r²SCAN is typically 20 to 30% too narrow, by our tests."], "caution": "Some of these results are doubtful; see the notes after them.", "structure": {"cell": {"a": 13.244, "b": 3.192, "c": 7.995, "beta": 100.61}, "sites": [["Sc", "4i", 0.1358, 0, 0.4867], ["Sc", "4i", 0.1917, 0, 0.1365], ["Sc", "4i", 0.4689, 0, 0.184], ["O", "2a", 0, 0, 0], ["O", "4i", 0.033, 0, 0.6586], ["O", "4i", 0.2907, 0, 0.3785], ["O", "4i", 0.3263, 0, 0.0349], ["O", "4i", 0.3741, 0, 0.7206]], "relaxed_in": "r²SCAN", "starting_structure": "a calculated one from the Open Quantum Materials Database"}, "values": {"host_band_gap_eV": 6.43, "stable_charges": [4, 2, 0], "further_charges_may_be_stable": true, "transition_levels": [{"charges": "+4/+2", "above_valence_band_eV": 1.48, "below_conduction_band_eV": 4.95}, {"charges": "+2/0", "above_valence_band_eV": 2.05, "below_conduction_band_eV": 4.38}]}, "ground_state": {"method": "r²SCAN", "program": "our DFT code", "energy_above_hull_meV_per_atom": 66, "magnetic_order": "none"}, "notes_on_the_results": {"notes": ["Charges from +4 to −2 were calculated, in a supercell of 75 atoms whose images lie 9.5 Å apart. There, at one mean-value k-point, away from Γ, VASP relaxed 27 defect structures with PBEsol, and then, with r²SCAN, the best at each charge that the defect held. A relaxation stops, often at its first step in the second functional, once it is predicted to gain under 4 meV more in the first or 8 meV in the second, and that gain is counted. One that runs out of steps may have up to 50 meV left. The size correction (after Kumagai and Oba) uses a static permittivity of 22 to 26 by axis. Of three sites it is on the one that is lowest at a charge of 0, by 0.56 and 0.79 eV in PBEsol. Its other charges were started only there, and on another site its levels may differ. Of the five sites that O has, only three were calculated.", "VASP then ran DD-RSH-CAM on six of the defect's structures and on the perfect cell, with the atoms held. Those are the states that were stable in r²SCAN or might become so, and the hybrid hasn't tested any other charge. The valence-band top is the perfect cell's highest level, moved by r²SCAN's step from its k-point to the true top, and the gap of 6.4 eV is DD-RSH-CAM's by our DFT code. DD-RSH-CAM's share of exact exchange falls from 100% at short range to 22% at long range, which is the inverse of the crystal's electronic permittivity, and is half way between at 0.3 Å.", "As the Fermi level rises through the gap, the defect's charge goes from +4 to +2, then 0. (+4/+2) lies 1.48 eV above the valence-band top and 4.95 eV below the conduction-band bottom. It takes more than one electron at once (negative U), and there the charge +3 lies 0.51 eV higher. (+2/0) lies 2.05 eV above the valence-band top and 4.38 eV below the conduction-band bottom. It takes more than one electron at once (negative U), and there the charge +1 lies 0.83 eV higher. No negative state was found to be stable in the gap.", "Counting from the valence-band top, the study from r²SCAN's energies, in HSE06's gap of 5.2 eV, has (+4/+2) at 0.67 eV; (+2/0) at 1.20 eV. That puts (+4/+2) 4.56 eV and (+2/0) 4.03 eV below HSE06's conduction-band bottom.", "At a charge of 0, it has 6 Sc at 2.47 to 2.58 Å and 6 O at 2.88 to 2.92 Å, where O had 6 Sc at 2.26 to 2.57 Å and 6 O at 2.85 Å. At a charge of +2, it has 1 O at 1.67 Å and 2 Sc at 2.59 to 2.72 Å, where O had 6 Sc at 2.26 to 2.57 Å (of which 4 Sc are now 2.54 to 2.61 Å away), and lies 0.3 Å off the site, and one O atom has moved 0.9 Å towards the defect's site. At a charge of +4, it has 2 O at 1.63 Å and 1 Sc at 2.38 Å, where O had 6 Sc at 2.26 to 2.57 Å (of which 5 Sc are now 2.50 to 3.68 Å away), and lies 1.2 Å off the site, and 2 Sc atoms have moved 0.6 to 0.7 Å away from the defect's site.", "At a charge of +4, DD-RSH-CAM leaves a force of 1.7 eV/Å, net of any in the perfect cell, on an atom, so that state might gain up to some tenths of an eV by relaxing.", "The remaining notes are on the crystal's structure and ground state.", "The crystal lies 66 meV per atom above another structure of this formula, a measured one (COD 4501808) in space group Ia-3."], "on_the_method": {"known_error": "This sort of defect wasn't checked systematically, but donors' levels deeper than 0.1 eV were 0.4 eV from measured ones on average, and anion vacancies' 0.2 eV."}}, "run_times": {"this_property": ["Our DFT code, r²SCAN DFPT permittivity and Born charges with their ground state (15 atoms, 60 k-points, further k-points of its own for the field's response): 8 s on 16 vCPUs (AMD EPYC).", "Our DFT code, RPA@r²SCAN dielectric matrix at one q-point with its ground state (15 atoms, 3 k-points, 693 empty bands, 150 eV screening cutoff): 7 s on 16 vCPUs (AMD EPYC).", "Our DFT code, DD-RSH-CAM single point (15 atoms, 36 k-points): 35 s on 16 vCPUs (Intel Xeon).", "Our DFT code, DD-RSH-CAM's screened stand-in single point with band energies (15 atoms, 36 k-points, bands at 4 k-points): 47 s on 16 vCPUs (Intel Xeon).", "Our DFT code, r²SCAN single point (15 atoms, 60 k-points): 5 s on 4 vCPUs (Intel Xeon 6975P-C).", "Our DFT code, HSE06 single point with band energies (15 atoms, 36 k-points, bands at 4 k-points): 59 s on 16 vCPUs (AMD EPYC).", "Our DFT code, r²SCAN single point with band energies (15 atoms, 144 k-points, bands at 4 k-points): 13 s on 4 vCPUs (Intel Xeon 6975P-C).", "Our DFT code, r²SCAN DFPT Γ-point phonons, permittivity and Born charges with their ground state (15 atoms, 60 k-points, further k-points of its own for the field's response): 23 s on 16 vCPUs (AMD EPYC).", "pydefect, finite-size charge corrections, 37 runs: 2 to 5 s each on 4 vCPUs, summing to 91 s.", "Its runs, timed or not, include those on the perfect crystal, and the semilocal search for the defect's structures."]}}